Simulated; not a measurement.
{"formula": "CdZn4Te4S", "space_group": "Imm2", "property": "point defect", "of": {"defect": "Te on S's site"}, "method": {"name": "DD-RSH-CAM supercell at one k-point, with the atoms held where r²SCAN+rVV10 left them after a search in PBEsol, and corrected for its size", "program": "VASP 6.6.1, with our DFT code for the band gap and the permittivities, and pydefect 0.10.1 for the correction", "known_error": "This sort of defect wasn't checked systematically, but donors' levels deeper than 0.1 eV were 0.4 eV from measured ones on average, and anion vacancies' 0.2 eV."}, "notes": ["Charges from +2 to −2 were calculated, in a supercell of 50 atoms whose images lie 10.5 Å apart. There, at one mean-value k-point, away from Γ, VASP relaxed 15 defect structures with PBEsol, and then, with r²SCAN+rVV10, the best at each charge that the defect held. A relaxation stops, often at its first step in the second functional, once it is predicted to gain under 4 meV more in the first or 8 meV in the second, and that gain is counted. One that runs out of steps may have up to 50 meV left. The size correction (after Kumagai and Oba) uses a static permittivity of 10.2 to 10.3 by axis.", "An electron that might trap itself beside it wasn't sought. Only the nearest neighbours are listed, so longer bonds may be left out.", "The remaining notes are on the crystal's structure and ground state.", "The gap in r²SCAN+rVV10 is typically 20 to 30% too narrow, by our tests.", "With spin–orbit coupling a gap in r²SCAN+rVV10 is usually too narrow, so it needn't be nearer the real one than the gap without."], "values": {"host_band_gap_eV": 2.43, "stable_charges": [0], "transition_levels": []}, "structure": {"cell": {"a": 4.276, "b": 21.19, "c": 6.039}, "sites": [["Cd", "2a", 0, 0, 0], ["Zn", "4d", 0, 0.2031, 0.0543], ["Zn", "4d", 0, 0.4078, 0.0528], ["Te", "4d", 0, 0.1009, 0.3018], ["Te", "4d", 0, 0.3045, 0.3023], ["S", "2b", 0, 0.5, 0.2638]], "relaxed_in": "r²SCAN+rVV10", "starting_structure": "a calculated one, made by putting other elements into a structure from the Materials Project or the Crystallography Open Database and relaxing it with the learned potential PET-OMat"}, "ground_state": {"method": "r²SCAN+rVV10", "program": "our DFT code", "energy_above_hull_meV_per_atom": 28, "magnetic_order": "none"}, "notes_on_the_results": {"notes": ["VASP then ran DD-RSH-CAM on one of the defect's structures and on the perfect cell, with the atoms held. Those are the states that were stable in r²SCAN or might become so, and the hybrid hasn't tested any other charge. The valence-band top is the perfect cell's highest level, moved by r²SCAN's step from its k-point to the true top, and the gap of 2.4 eV is DD-RSH-CAM's by our DFT code. These values leave out spin–orbit coupling, which narrows the ground state's gap by 0.20 eV. DD-RSH-CAM's share of exact exchange falls from 100% at short range to 14% at long range, which is the inverse of the crystal's electronic permittivity, and is half way between at 0.4 Å.", "The defect is neutral at every Fermi level, with no level found in the gap. No positive state was found to be stable in the gap. No negative state was found to be stable in the gap.", "Counting from the valence-band top, the study from r²SCAN+rVV10's energies, in HSE06's gap of 2.0 eV, has no level in the gap.", "At a charge of 0, it has 2 Zn at 2.58 Å and 2 Cd at 2.78 Å, where S had 2 Zn at 2.33 Å and 2 Cd at 2.57 Å."]}, "run_times": {"this_property": ["Our DFT code, r²SCAN DFPT permittivity and Born charges with their ground state (10 atoms, 64 k-points, 432-point k-mesh for the density and further k-points of its own for the field's response): 1.8 min on 16 vCPUs (AMD EPYC).", "Our DFT code, RPA@r²SCAN dielectric matrix at one q-point with its ground state (10 atoms, 9 k-points, 1,141 empty bands, 150 eV screening cutoff): 83 s on 16 vCPUs (AMD EPYC).", "Our DFT code, DD-RSH-CAM single point (10 atoms, 48 k-points): 98 s on 16 vCPUs (AMD EPYC).", "Our DFT code, DD-RSH-CAM's screened stand-in single point with band energies (10 atoms, 48 k-points, bands at 1 k-point): 2.8 min on 16 vCPUs (AMD EPYC).", "Our DFT code, r²SCAN single point (10 atoms, 36 k-points): 5 s on 4 vCPUs (AMD EPYC 9R45).", "Our DFT code, r²SCAN single point (10 atoms, 200 k-points): 8 s on 16 vCPUs (Intel Xeon).", "Our DFT code, r²SCAN single point with band energies, 3 runs (10 atoms): from 15 s (36 k-points, bands at 4 k-points) to 32 s (36 k-points, bands at 60 k-points) on 4 vCPUs (Intel Xeon), summing to 68 s.", "Our DFT code, HSE06 single point with band energies (10 atoms, 48 k-points, bands at 1 k-point): 57 s on 16 vCPUs (AMD EPYC).", "Our DFT code, r²SCAN DFPT Γ-point phonons, permittivity and Born charges with their ground state (10 atoms, 64 k-points, 432-point k-mesh for the density and further k-points of its own for the field's response): 7 s on one H100 GPU.", "pydefect, finite-size charge corrections, 12 runs: 2 to 3 s each on 4 vCPUs (AMD EPYC), summing to 31 s.", "Its runs, timed or not, include those on the perfect crystal, and the semilocal search for the defect's structures."]}}